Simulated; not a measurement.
{"series": "A molecule breaks one of a surface atom's bonds (the etchant: X₂; the proton's relay: none; the surface: Si(100)-(2×1), with one X on each dimer atom; the site: 1; the bond: to *Si (a back bond); the atom's end groups: X; the atom's bonds to the solid: 3; the reacting element: Sn)", "what_changes": "the halogen X", "about": "These values are gathered from the members' own records, and the series may have further members that aren't given here. A pair of members is compared in the methods that have both. The methods disagree on it if two put it in opposite orders, each by more than any stated margin, and it's otherwise too close to tell if one is within that margin. Signs are counted likewise. A percentage is null where the mean size is within the margin. Agreement between methods doesn't show that they're right.", "quantities": [{"quantity": "the reaction energy, in eV", "methods_and_checks": [{"for": ["F"], "about": "Plane-wave PAW DFT on slabs in VASP 6.6.1, with no zero-point terms. A learned potential proposed the structures, r²SCAN+rVV10 converged them, and any other method is a single point on those. Where 17 saddles from the same search were set against experiments, mostly for small molecules on silicon and metals, r²SCAN+rVV10's energy from the gas was off by 0.38 eV on average (70% of their mean size), and too low in 16. Against seven measured activation energies of eliminations from silanes, halodisilanes and germanes in the gas, r²SCAN+rVV10 with zero-point terms was off by 0.18 eV on average (8%), and missed our mark on the changes between like reactions (0.28 eV off, or about 100% of their mean size). On those molecules ωB97M-V (7%) and CCSD(T) (5%) met our marks. The highest step of one atom's removal didn't predict the measured activation energies of eight whole etches of Si and SiO₂, and missed our mark. Three of those, all by halogens or their atoms, had a stage for which no path to a stable product was found, and the other five were off by 0.8 eV on average (about 80%). These checks, and any counts of repeated searches, are from calculations in our DFT code, another code. The quickest 26 of 28 steps that were searched afresh in both codes had the same sort of outcome, though in one a search found only a part of the path. Their r²SCAN+rVV10 barriers and other energies differed by a mean 0.018 eV (under 2%), and by at most 0.05 eV but for two reaction energies (0.13 and 0.28 eV), whose searches probably found different products. The other 2 weren't compared. RPBE has no dispersion term, so can put a state that dispersion binds, as it does a large adsorbed molecule, far too high. The methods' agreement is therefore also counted without it."}, {"for": ["Cl"], "about": "Plane-wave PAW DFT on slabs in VASP 6.6.1, with no zero-point terms. A learned potential proposed the structures, r²SCAN+rVV10 converged them, and any other method is a single point on those. Where 17 saddles from the same search were set against experiments, mostly for small molecules on silicon and metals, r²SCAN+rVV10's energy from the gas was off by 0.38 eV on average (70% of their mean size), and too low in 16. Against seven measured activation energies of eliminations from silanes, halodisilanes and germanes in the gas, r²SCAN+rVV10 with zero-point terms was off by 0.18 eV on average (8%), and missed our mark on the changes between like reactions (0.28 eV off, or about 100% of their mean size). On those molecules ωB97M-V (7%) and CCSD(T) (5%) met our marks. The highest step of one atom's removal didn't predict the measured activation energies of eight whole etches of Si and SiO₂, and missed our mark. Three of those, all by halogens or their atoms, had a stage for which no path to a stable product was found, and the other five were off by 0.8 eV on average (about 80%). These checks, and any counts of repeated searches, are from calculations in our DFT code, another code. The quickest 26 of 28 steps that were searched afresh in both codes had the same sort of outcome, though in one a search found only a part of the path. Their r²SCAN+rVV10 barriers and other energies differed by a mean 0.018 eV (under 2%), and by at most 0.05 eV but for two reaction energies (0.13 and 0.28 eV), whose searches probably found different products. The other 2 weren't compared. RPBE has no dispersion term, so can put a state that dispersion binds, as it does a large adsorbed molecule, far too high. The methods' agreement is therefore also counted without it. A value “on a cluster” is a hybrid's on the slab, corrected to the named method on a cluster that is cut from it, and so isn't independent of that hybrid's."}], "members": [{"member": "F", "note": "Its own record lists a doubt. A search for the etchant's first reaction there has a record of its own.", "r²SCAN+rVV10": -6.51, "HSE06-D3(BJ)": -6.1, "rev-vdW-DF2": -6.13, "RPBE": -5.49}, {"member": "Cl", "note": "Its own record lists a doubt.", "r²SCAN+rVV10": -1.64, "HSE06-D3(BJ)": -1.45, "rev-vdW-DF2": -1.53, "RPBE": -0.29, "ωB97M-V on a cluster": -1.54}], "agreement": {"margin": 0.03, "all methods but RPBE and ωB97M-V on a cluster": {"on_each_member's_sign": {"agree": 2, "disagree": 0}, "on_each_pair's_order": {"agree": 1, "disagree": 0}}, "all methods": {"on_each_member's_sign": {"agree": 2, "disagree": 0}, "on_each_pair's_order": {"agree": 1, "disagree": 0}}, "HSE06-D3(BJ) against r²SCAN+rVV10": {"on_each_member's_sign": {"agree": 2, "disagree": 0}, "on_each_pair's_order": {"agree": 1, "disagree": 0}, "mean_difference": 0.3, "mean_absolute_difference_as_percent_of_the_mean_size": 7.4, "mean_absolute_difference_in_changes_between_members_as_percent_of_their_mean_size": 4.5}, "rev-vdW-DF2 against r²SCAN+rVV10": {"on_each_member's_sign": {"agree": 2, "disagree": 0}, "on_each_pair's_order": {"agree": 1, "disagree": 0}, "mean_difference": 0.245, "mean_absolute_difference_as_percent_of_the_mean_size": 6.0, "mean_absolute_difference_in_changes_between_members_as_percent_of_their_mean_size": 5.5}, "RPBE against r²SCAN+rVV10": {"on_each_member's_sign": {"agree": 2, "disagree": 0}, "on_each_pair's_order": {"agree": 1, "disagree": 0}, "mean_difference": 1.18, "mean_absolute_difference_as_percent_of_the_mean_size": 29.1, "mean_absolute_difference_in_changes_between_members_as_percent_of_their_mean_size": 6.8}}}]}